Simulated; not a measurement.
{"formula": "Zr2CoPt", "space_group": "Amm2", "property": "plasma frequency and Fermi velocity", "method": {"name": "r²SCAN", "program": "The DFT code and BoltzTraP2 26.3.1", "known_error": "In our tests on 28 metals, its plasma frequencies missed the measured ones by 13% in the median and were mostly too high, most of all in the magnets Fe and FeSn, at 1.7 and 2.6 times the measured."}, "notes": ["BoltzTraP2 interpolated the bands from 312 irreducible k-points. The sums over the Fermi surface are at 300 K, without spin–orbit coupling. The plasma frequency is Drude's, unscreened. All electrons are taken to have one mean free path λ, which isn't calculated. Correlations that make electrons heavier are left out.", "These are the figures of the magnetic order that is given, and can change much with that order.", "The remaining notes are on the crystal's structure and ground state.", "r²SCAN puts the magnetic metals Cr, Fe and Co too low in energy beside many of their compounds, so one that has been made can seem unstable, most of all where that element is among its competing phases.", "r²SCAN can give a metal moments that are too large, or that the real one lacks, and can choose the wrong order."], "structure": {"cell": {"a": 4.236, "b": 3.349, "c": 10.084}, "sites": [["Zr", "2a", 0, 0, 0], ["Zr", "2b", 0.5, 0, 0.2855], ["Co", "2a", 0, 0, 0.7383], ["Pt", "2b", 0.5, 0, 0.5615]], "relaxed_in": "r²SCAN", "starting_structure": "a calculated one from the Alexandria database"}, "values": {"plasma_frequency_eV": 2.61, "rms_fermi_velocity_1e5_m_per_s": 2.7, "resistivity_times_mean_free_path_1e-16_ohm_m2": 21.9, "lowest_plasma_frequency_eV": 2.38, "highest_plasma_frequency_eV": 2.75, "resistivity_times_mean_free_path_along_best_axis_1e-16_ohm_m2": 18.6, "resistivity_times_mean_free_path_along_worst_axis_1e-16_ohm_m2": 25.5}, "ground_state": {"method": "r²SCAN", "program": "dft", "energy_above_hull_meV_per_atom": 72, "magnetic_order": "antiferromagnetic"}, "notes_on_the_results": {"notes": ["The plasma frequency is 2.75 eV along b, 2.69 along a and 2.38 along c, with a root mean square of 2.61. On their own k-mesh, these sums have 0.64 states per eV and atom at the Fermi level.", "The resistivity times λ is 18.6 × 10⁻¹⁶ Ω m² along b, 22.7 along a and 25.5 along c, with a harmonic mean of 21.9."]}, "run_times": {"this_property": ["r²SCAN single point with band energies, 5 runs (16 atoms, 768 k-points, spin-polarised): from 70 s (bands at 49 k-points) to 5.8 min (bands at 320 k-points) on 16 vCPUs, summing to 16 min.", "BoltzTraP2, band interpolation and Boltzmann transport, 3 runs (16 atoms, 20 bands): from 5 s (312 irreducible k-points) to 6 s (146 irreducible k-points) on 4 vCPUs (Intel Xeon), summing to 17 s.", "Together these used 4.2 vCPU-hours."]}}